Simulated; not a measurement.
{"formula": "Pd3Ga", "space_group": "I4/mcm", "property": "Bader charges", "method": {"name": "r²SCAN, with Bader's analysis of the density", "program": "our DFT code", "known_error": "In our tests on over 100 crystals, our DFT code's and VASP's mean charges of an element differed by 0.01 e in the median, and by about 0.3 e at most, in perchlorates, where our DFT code's match a calculation with all the electrons."}, "notes": ["A Bader charge is not an oxidation state: in a salt it's usually smaller, and in an alloy it also counts how the atoms share the space.", "Our own script averages the atoms' charges, and gives any maximum of the density on a bond between two like atoms of a non-metal or metalloid to those atoms.", "Electrons between the atoms, as in an electride, count as an atom's unless the density has a maximum there."], "values": {"mean_charges_e": {"Pd": -0.24, "Ga": 0.72}, "mean_basin_volumes_Å3": {"Pd": 15.8, "Ga": 11.5}}, "structure": {"cell": {"a": 5.368, "c": 8.188}, "sites": [["Pd", "4a", 0, 0, 0.25], ["Pd", "8h", 0.1938, 0.6938, 0], ["Ga", "4b", 0, 0.5, 0.25]], "relaxed_in": "r²SCAN", "starting_structure": "a calculated one from the Alexandria database"}, "ground_state": {"method": "r²SCAN", "program": "our DFT code", "energy_above_hull_meV_per_atom": 15, "magnetic_order": "none"}, "run_times": {"this_property": ["Our DFT code, r²SCAN single point with Bader charges (8 atoms, 9×9×9 k-mesh): 18 s on 4 vCPUs (AMD EPYC)."]}}